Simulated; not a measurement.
{"material": "amorphous In₅₆W₁₇Al₁₅Si₁₂ oxide", "family": "amorphous oxide semiconductors", "design": {"base": "In", "second": "Al", "second_percent": 15, "third": "Si", "third_percent": 12, "fourth": "W", "fourth_percent": 17}, "nominal_atomic_percent": {"Al": 5.33, "In": 19.89, "O": 64.48, "Si": 4.26, "W": 6.04}, "method": "One cell of this glass, which learned potentials quenched from the melt and DFT then relaxed. One cell's values scatter about the glass's. Springs kept the hot anions from pairing. So fast a quench leaves more disorder than a real glass has, and the composition may really crystallise or unmix. VASP then calculated the cells in r²SCAN+rVV10 at one k-point, without spin. A cell counts as relaxed if no force is over 0.15 eV/Å. A learned potential proposes how the ions follow a strain or a field, and directions in which it slides are pinned. That can leave one cell's modulus a fifth too high. The moduli are Voigt's averages, an upper bound. Neighbours are counted within 1.32 times the cation's usual distance to its three nearest anions, and their means are over the cations. The mean bond length averages each kind of bond's median. The formation energy is from the elements' crystals and molecules, whose runs had their own cutoff and k-meshes, with no correction. The electrons' responses are plain r²SCAN's. The spectrum is of independent electrons on a finer mesh, with the empty bands raised by HSE06's shift. Tauc's line is fitted where α is 30,000 to 200,000 per cm, and no gap is given where it ends well below the cells' lowest transitions. The index is at 633 nm, from ε∞ in a finite field, with that spectrum's dispersion.", "check_against_measurements": {"summary": "Against measurements on dense films and bulk glasses of oxides and oxynitrides, this method's mean error, and its root-mean-square error in a change, were: density 1% low and 5% (45 cases); Young's modulus 18% low and 21% (29 cases); index 1% high and 3% (34 cases); dielectric constant κ 3% low and 37% (76 cases); Tauc gap 13% low and 23% (31 cases, and 1 with no value). Over amorphous materials of all sorts, they were 1% high and 2% for 50 bond lengths, and 1% high and 13% for 53 coordination numbers. No formation energy or thermal conductivity was compared.", "properties": {"density": {"bar": "met", "least_change_taken_as_resolved": "12%"}, "Young's modulus": {"bar": "missed, with an error in a change of 21% (23% among films), against a bar of 11% and 64% for predicting no change", "least_change_taken_as_resolved": "26%"}, "refractive index": {"bar": "missed, with an error in a change of 4.1% among films, against a bar of 3.5% and 19% for predicting no change", "least_change_taken_as_resolved": "7%"}, "dielectric constant κ": {"bar": "missed, with an error in a change of 37% (45% among films), against a bar of 15% and 90% for predicting no change", "least_change_taken_as_resolved": "57%"}, "mean bond length": {"bar": "missed, with an error in a change of 2.7% among films, against a bar of 2% and 22% for predicting no change", "least_change_taken_as_resolved": "4%"}, "mean coordination number": {"bar": "missed, with an error in a change of 13% (15% among films), against a bar of 10% and 69% for predicting no change", "least_change_taken_as_resolved": "17%"}}}, "atoms_in_the_cell": {"Al": 6, "In": 20, "O": 65, "Si": 4, "W": 6}, "density_g_per_cm3": 5.805, "youngs_modulus_gpa": 97.663, "mean_coordination": 5.306, "mean_bond_length_angstrom": 1.999, "formation_energy_ev_per_atom": -2.254, "static_dielectric_constant": 12.311, "refractive_index": 1.919, "tauc_gap_ev": 3.994, "bulk_modulus_gpa": 85.664, "shear_modulus_gpa": 37.276, "electronic_dielectric_constant": 3.546, "hse06_gap_between_levels_at_gamma_ev": 3.75, "failures": [], "structure_from_the_learned_potential": {"cubic_cell_side_angstrom": 11.048, "positions_angstrom": {"Al": [[1.581, 6.103, 0.441], [7.261, 1.337, 8.623], [8.87, 5.544, 2.985], [3.549, 8.04, 2.165], [10.194, 3.667, 0.661], [10.428, 1.718, 3.139]], "In": [[6.627, 6.104, 5.685], [1.504, 1.335, 5.287], [8.236, 3.222, 5.5], [8.372, 9.196, 2.61], [0.618, 10.474, 7.836], [6.172, 6.896, 9.297], [2.908, 9.468, 5.471], [7.27, 4.033, 10.818], [1.866, 6.917, 7.938], [2.09, 3.726, 2.244], [5.628, 3.875, 3.68], [2.779, 8.824, 10.27], [8.948, 6.98, 0.31], [3.171, 6.397, 4.864], [9.675, 0.224, 0.165], [1.945, 0.807, 10.881], [4.064, 0.502, 8.088], [5.411, 3.898, 7.779], [10.0, 2.192, 8.616], [9.175, 0.268, 5.838]], "O": [[3.029, 0.375, 4.09], [3.769, 2.83, 3.377], [9.077, 8.137, 9.546], [2.311, 1.611, 1.714], [5.755, 4.481, 1.655], [3.912, 2.495, 7.435], [3.14, 5.109, 1.036], [1.268, 9.783, 0.432], [6.325, 8.219, 5.443], [6.993, 2.204, 0.797], [10.416, 5.385, 3.835], [6.406, 9.891, 2.327], [3.157, 7.591, 6.492], [0.433, 8.732, 2.918], [4.564, 9.907, 6.644], [2.006, 5.044, 3.853], [7.828, 5.874, 10.042], [1.134, 5.819, 6.096], [5.224, 5.336, 10.394], [10.879, 1.043, 6.77], [1.704, 8.953, 8.486], [8.425, 0.295, 2.007], [9.453, 9.674, 4.359], [8.598, 0.734, 9.562], [2.967, 4.967, 8.144], [8.951, 4.678, 1.446], [9.671, 9.581, 7.207], [6.528, 2.863, 9.153], [11.006, 7.15, 0.544], [4.982, 8.49, 9.991], [3.382, 8.239, 3.853], [2.244, 6.778, 9.989], [8.38, 6.722, 6.758], [6.634, 1.951, 3.442], [9.165, 1.784, 4.349], [0.823, 9.514, 5.445], [10.131, 3.935, 6.031], [0.191, 0.658, 9.703], [6.228, 10.922, 11.01], [4.829, 7.027, 1.483], [2.027, 7.578, 1.437], [3.993, 9.445, 1.199], [5.696, 5.904, 7.564], [0.701, 4.511, 0.809], [8.33, 1.872, 7.223], [8.578, 7.166, 2.437], [5.006, 5.672, 4.453], [4.769, 0.808, 1.996], [7.196, 8.297, 0.397], [2.504, 2.466, 9.595], [0.471, 3.623, 8.381], [2.379, 0.187, 6.831], [6.283, 3.706, 5.878], [10.815, 7.051, 7.863], [7.725, 4.9, 4.152], [0.268, 0.279, 3.673], [3.385, 10.831, 9.866], [6.119, 0.182, 8.019], [9.913, 9.37, 1.056], [7.225, 10.729, 5.628], [7.077, 8.63, 7.995], [0.621, 2.874, 3.806], [10.405, 2.019, 1.395], [9.345, 3.383, 10.22], [1.756, 3.23, 6.143]], "Si": [[0.463, 8.596, 1.268], [0.016, 9.747, 4.076], [4.734, 5.505, 0.89], [3.5, 1.299, 2.847]], "W": [[2.213, 3.383, 8.053], [0.45, 4.568, 5.042], [9.286, 7.888, 7.813], [6.329, 9.558, 6.624], [5.735, 9.326, 0.485], [6.657, 0.952, 1.971]]}}, "structure_relaxed_by_dft": {"cubic_cell_side_angstrom": 11.048, "positions_angstrom": {"Al": [[1.577, 6.09, 0.44], [7.263, 1.339, 8.634], [8.841, 5.539, 2.977], [3.549, 8.041, 2.171], [10.191, 3.66, 0.657], [10.422, 1.716, 3.133]], "In": [[6.621, 6.127, 5.689], [1.506, 1.33, 5.29], [8.22, 3.216, 5.504], [8.376, 9.192, 2.635], [0.618, 10.477, 7.848], [6.188, 6.92, 9.307], [2.911, 9.467, 5.479], [7.288, 4.047, 10.812], [1.84, 6.904, 7.934], [2.095, 3.722, 2.247], [5.621, 3.871, 3.709], [2.772, 8.812, 10.26], [8.957, 7.028, 0.295], [3.157, 6.392, 4.874], [9.686, 0.194, 0.151], [1.945, 0.811, 10.879], [4.067, 0.5, 8.098], [5.402, 3.911, 7.792], [10.01, 2.209, 8.6], [9.176, 0.271, 5.841]], "O": [[3.025, 0.359, 4.086], [3.761, 2.822, 3.397], [9.106, 8.183, 9.553], [2.318, 1.612, 1.713], [5.744, 4.479, 1.686], [3.918, 2.488, 7.428], [3.14, 5.11, 1.035], [1.255, 9.788, 0.43], [6.313, 8.235, 5.435], [7.038, 2.222, 0.804], [10.384, 5.39, 3.838], [6.399, 9.871, 2.322], [3.139, 7.596, 6.502], [0.435, 8.723, 2.917], [4.556, 9.909, 6.649], [1.991, 5.053, 3.837], [7.862, 5.884, 10.019], [1.127, 5.809, 6.089], [5.26, 5.345, 10.411], [10.882, 1.051, 6.768], [1.687, 8.941, 8.491], [8.43, 0.272, 2.006], [9.457, 9.66, 4.371], [8.606, 0.737, 9.563], [2.995, 4.97, 8.118], [8.944, 4.652, 1.453], [9.683, 9.582, 7.197], [6.519, 2.862, 9.165], [11.012, 7.131, 0.552], [4.96, 8.49, 9.999], [3.372, 8.235, 3.859], [2.234, 6.754, 9.977], [8.386, 6.738, 6.72], [6.648, 1.949, 3.445], [9.166, 1.786, 4.347], [0.831, 9.519, 5.447], [10.122, 3.925, 6.039], [0.196, 0.664, 9.697], [6.246, 10.941, 11.018], [4.825, 7.029, 1.493], [2.036, 7.586, 1.418], [3.989, 9.453, 1.209], [5.719, 5.912, 7.578], [0.699, 4.503, 0.809], [8.326, 1.881, 7.228], [8.549, 7.161, 2.421], [4.995, 5.672, 4.474], [4.782, 0.817, 1.997], [7.178, 8.289, 0.348], [2.508, 2.452, 9.58], [0.487, 3.644, 8.379], [2.375, 0.201, 6.849], [6.264, 3.687, 5.89], [10.795, 7.034, 7.854], [7.706, 4.9, 4.156], [0.261, 0.274, 3.67], [3.392, 10.823, 9.877], [6.125, 0.173, 8.032], [9.904, 9.335, 1.054], [7.218, 10.748, 5.619], [7.105, 8.638, 7.987], [0.606, 2.883, 3.803], [10.408, 2.01, 1.386], [9.357, 3.395, 10.202], [1.761, 3.23, 6.129]], "Si": [[0.471, 8.582, 1.268], [0.02, 9.738, 4.077], [4.74, 5.5, 0.904], [3.505, 1.293, 2.848]], "W": [[2.227, 3.383, 8.033], [0.431, 4.56, 5.026], [9.272, 7.897, 7.811], [6.328, 9.575, 6.626], [5.729, 9.339, 0.493], [6.674, 0.959, 1.962]]}}, "run_times": ["melt and quench on the learned potential PET-MAD-S 1.6 (with VASP's single points, to correct its pressure), 6 runs (96 to 104 atoms): 2,040 to 3,646 s each on 16 vCPUs (AMD EPYC, Intel Xeon).", "r²SCAN+rVV10 relaxation in VASP, 6 runs (96 to 104 atoms): 958 to 2,897 s each on 16 vCPUs (AMD EPYC, Intel Xeon).", "r²SCAN response to a field in VASP, 4 runs (96 to 104 atoms): 1,370 to 3,861 s each on 16 vCPUs (AMD EPYC, Intel Xeon).", "r²SCAN+rVV10 force constants in VASP, 4 runs (96 to 104 atoms): 902 to 1,121 s each on 16 vCPUs (AMD EPYC, Intel Xeon).", "r²SCAN+rVV10 elastic constants in VASP, 5 runs (96 to 104 atoms): 1,174 to 1,864 s each on 16 vCPUs (AMD EPYC, Intel Xeon).", "HSE06 levels in VASP, 4 runs (96 to 104 atoms): 277 to 359 s each on 16 vCPUs (AMD EPYC, Intel Xeon).", "r²SCAN optical spectrum in VASP, 4 runs (96 to 104 atoms): 1,375 to 3,732 s each on 16 vCPUs (AMD EPYC).", "r²SCAN+rVV10 elastic constants in VASP, with no result: 1,409 s on 16 vCPUs (AMD EPYC)."]}